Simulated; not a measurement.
{"formula": "Au7ZnAl2", "space_group": "I4/mmm", "property": "electric field gradients and quadrupole couplings", "method": {"name": "r²SCAN", "program": "dft", "known_error": "These runs use's own PAW data, which differ from the ground state's."}, "notes": ["The gradients are for atoms at rest. Vzz is the tensor's principal value of largest size. A coupling is the size of eQVzz/h, for the isotope's tabulated quadrupole moment Q (Stone, IAEA, INDC(NDS)-0833, 2021). A site's number counts its element's sites in the structure's order.", "Spin–orbit coupling is left out, which can move the gradients at and beside Au. In our tests it moved some heavy elements' by next to nothing, and Bi's in Bi₂Se₃ by over half."], "caution": "Some of these results are doubtful; see the notes after them.", "structure": {"cell": {"a": 4.289, "c": 19.25}, "sites": [["Au", "2a", 0, 0, 0], ["Au", "4d", 0, 0.5, 0.25], ["Au", "8g", 0, 0.5, 0.0969], ["Zn", "2b", 0, 0, 0.5], ["Al", "4e", 0, 0, 0.1725]], "relaxed_in": "r²SCAN", "starting_structure": "a calculated one from the Alexandria database"}, "values": {"sites": {"Au1": {"Vzz_1e21_V_per_m2": -6.41, "asymmetry": 0.0, "Vzz_axis": "along c", "isotope": "197Au", "quadrupole_coupling_size_MHz": 84.8, "highest_NQR_line_MHz": 42.4}, "Au2": {"Vzz_1e21_V_per_m2": -6.95, "asymmetry": 0.0, "Vzz_axis": "along c", "isotope": "197Au", "quadrupole_coupling_size_MHz": 92.0, "highest_NQR_line_MHz": 46.0}, "Au3": {"Vzz_1e21_V_per_m2": 8.4, "asymmetry": 0.5, "Vzz_axis": "at right angles to c", "isotope": "197Au", "quadrupole_coupling_size_MHz": 111, "highest_NQR_line_MHz": 57.8}, "Zn": {"Vzz_1e21_V_per_m2": -0.27, "asymmetry": 0.0, "isotope": "67Zn", "quadrupole_coupling_size_MHz": 0.785, "highest_NQR_line_MHz": 0.235}, "Al": {"Vzz_1e21_V_per_m2": 0.64, "asymmetry": 0.0, "isotope": "27Al", "quadrupole_coupling_size_MHz": 2.26, "highest_NQR_line_MHz": 0.677}}}, "ground_state": {"method": "r²SCAN", "program": "dft", "energy_above_hull_meV_per_atom": 21, "magnetic_order": "none"}, "notes_on_the_results": {"notes": ["By Löwdin's projections in the DFT code, Au1's d orbitals hold 9.75 electrons, and dxy + dx²−y² − (dxz + dyz)/2 − dz² is +0.03, with z along the axis of Vzz; Au2's d orbitals hold 9.65 electrons, and dxy + dx²−y² − (dxz + dyz)/2 − dz² is +0.01, with z along the axis of Vzz; Au3's d orbitals hold 9.72 electrons, and dxy + dx²−y² − (dxz + dyz)/2 − dz² is −0.07, with z along the axis of Vzz. These counts move charge from anions to cations, so they compare only between sites with like neighbours, and to about 0.03 electron. A positive imbalance makes Vzz more positive, but uneven p orbitals, which aren't counted, often outweigh it.", "The gradient at Au1, Au2 and Au3 is less sure than the known error says. Those of linear gold(I) were 11 to 38% too small, and those of square-planar gold(III) up to 1.9 mm/s off, most of all where the measured one is near zero.", "At Zn and Al, a coarser mesh of k-points may change the gradient by up to a quarter, or by 0.04 × 10²¹ V/m² where it is small."]}, "run_times": {"this_property": ["r²SCAN single point with electric field gradients (10 atoms, 2,352 k-points): 2.3 min on 4 vCPUs (Intel Xeon).", "r²SCAN single point with electric field gradients on a coarser k-mesh as a check (10 atoms, 1,125 k-points): 25 s on 4 vCPUs (Intel Xeon).", "r²SCAN single point (10 atoms, 512 k-points): 26 s on 4 vCPUs (AMD EPYC).", "Together these used 12 vCPU-minutes."]}}